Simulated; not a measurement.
{"formula": "Mg3NiCu2", "space_group": "Cmmm", "property": "plasma frequency and Fermi velocity", "method": {"name": "r²SCAN", "program": "The DFT code and BoltzTraP2 26.3.1", "known_error": "In our tests on 28 metals, its plasma frequencies missed the measured ones by 13% in the median and were mostly too high, most of all in the magnets Fe and FeSn, at 1.7 and 2.6 times the measured."}, "notes": ["BoltzTraP2 interpolated the bands from 946 irreducible k-points. The sums over the Fermi surface are at 300 K, without spin–orbit coupling. The plasma frequency is Drude's, unscreened. All electrons are taken to have one mean free path λ, which isn't calculated. Correlations that make electrons heavier are left out."], "values": {"plasma_frequency_eV": 6.94, "rms_fermi_velocity_1e5_m_per_s": 8.39, "resistivity_times_mean_free_path_1e-16_ohm_m2": 8.93, "lowest_plasma_frequency_eV": 6.49, "highest_plasma_frequency_eV": 7.21, "resistivity_times_mean_free_path_along_best_axis_1e-16_ohm_m2": 8.52, "resistivity_times_mean_free_path_along_worst_axis_1e-16_ohm_m2": 9.28}, "structure": {"cell": {"a": 4.36, "b": 13.098, "c": 3.084}, "sites": [["Mg", "2a", 0, 0, 0], ["Mg", "4i", 0, 0.3379, 0], ["Ni", "2c", 0.5, 0, 0.5], ["Cu", "4j", 0, 0.1683, 0.5]], "relaxed_in": "r²SCAN", "starting_structure": "a calculated one from the Alexandria database"}, "ground_state": {"method": "r²SCAN", "program": "dft", "energy_above_hull_meV_per_atom": 62, "magnetic_order": "none"}, "notes_on_the_results": {"notes": ["The plasma frequency is 7.21 eV along a, 7.10 along b and 6.49 along c, with a root mean square of 6.94. On their own k-mesh, these sums have 0.38 states per eV and atom at the Fermi level.", "The resistivity times λ is 8.52 × 10⁻¹⁶ Ω m² along a, 9.03 along b and 9.28 along c, with a harmonic mean of 8.93."]}, "run_times": {"this_property": ["r²SCAN single point with band energies, 3 runs (6 atoms, 486 k-points): from 18 s (bands at 152 k-points) to 26 s (bands at 320 k-points) on 4 vCPUs (AMD EPYC), summing to 70 s.", "r²SCAN single point with band energies, 2 runs (6 atoms, 486 k-points): 9 s (bands at 375 k-points) and 14 s (bands at 946 k-points) on 16 vCPUs (AMD EPYC).", "BoltzTraP2, band interpolation and Boltzmann transport, 3 runs (6 atoms, 4 bands): from 13 s (152 irreducible k-points) to 16 s (946 irreducible k-points) on 4 vCPUs (AMD EPYC), summing to 45 s.", "Together these used 14 vCPU-minutes."]}}